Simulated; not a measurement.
{"formula": "KSi2P3", "space_group": "C2/c", "property": "spin–orbit splittings at the band edges", "method": {"name": "r²SCAN with spin–orbit coupling", "program": "dft", "known_error": "In our tests on 11 semiconductors with no atom heavier than tellurium, r²SCAN's split-off energies were typically 5% under the measured ones (in Carrier and Wei, arXiv:cond-mat/0403409), while its gaps are usually too narrow, and its spin splittings have had only one test against measurement (Sakano et al., arXiv:1205.3005)."}, "notes": ["The bands, and so the gap, were made self-consistent with spin–orbit coupling, with no atom moved.", "The crystal has an inversion, which with time reversal keeps every level twofold, so no band's spins are split.", "Coordinates of k are in the reciprocal axes of the conventional cell.", "The remaining notes are on the crystal's structure and ground state.", "The gap in r²SCAN is typically 20 to 30% too narrow, by our tests."], "structure": {"cell": {"a": 10.17, "b": 10.169, "c": 21.15, "beta": 96.91}, "sites": [["K", "8f", 0.0791, 0.1877, 0.0678], ["K", "8f", 0.1703, 0.4371, 0.432], ["Si", "4e", 0, 0.0605, 0.25], ["Si", "4e", 0, 0.5643, 0.25], ["Si", "8f", 0.0311, 0.1876, 0.874], ["Si", "8f", 0.2191, 0.4376, 0.6265], ["Si", "8f", 0.2481, 0.1876, 0.75], ["P", "8f", 0.0786, 0.3129, 0.5637], ["P", "8f", 0.1019, 0.4306, 0.185], ["P", "8f", 0.1155, 0.0554, 0.6838], ["P", "8f", 0.1345, 0.1942, 0.3151], ["P", "8f", 0.1487, 0.3197, 0.8162], ["P", "8f", 0.1719, 0.0624, 0.9364]], "relaxed_in": "r²SCAN", "starting_structure": "a measured one from the Crystallography Open Database"}, "values": {"r²SCAN_gap_without_the_coupling_eV": 1.23, "r²SCAN_gap_with_the_coupling_eV": 1.23, "valence_top_at": "near k = (0.27, 0.29, 0.2)", "conduction_bottom_at": "Γ", "valence_spin_splitting_meV": 0, "valence_spin_splitting_coefficient_α_eV_Å": 0, "conduction_spin_splitting_meV": 0, "conduction_spin_splitting_coefficient_α_eV_Å": 0}, "ground_state": {"method": "r²SCAN", "program": "dft", "energy_above_hull_meV_per_atom": 0, "magnetic_order": "none"}, "notes_on_the_results": {"notes": ["Without the coupling, neither edge is a threefold level that lies clear of the other bands, so no split-off energy is given."]}, "run_times": {"this_property": ["r²SCAN+SOC single point with band energies (48 atoms, 15 k-points, with a search for the band edges over many further k-points): 53 s on 16 vCPUs (AMD EPYC)."]}}